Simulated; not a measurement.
{"formula": "In2Sn5Bi2", "space_group": "C2/m", "property": "Bader charges", "method": {"name": "r²SCAN+rVV10, with Bader's analysis of the density", "program": "our DFT code", "known_error": "In our tests on over 100 crystals, our DFT code's and VASP's mean charges of an element differed by 0.01 e in the median, and by about 0.3 e at most, in perchlorates, where our DFT code's match a calculation with all the electrons."}, "notes": ["A Bader charge is not an oxidation state: in a salt it's usually smaller, and in an alloy it also counts how the atoms share the space.", "Our own script averages the atoms' charges, and gives any maximum of the density on a bond between two like atoms of a non-metal or metalloid to those atoms.", "Electrons between the atoms, as in an electride, count as an atom's unless the density has a maximum there.", "The values leave out spin–orbit coupling."], "caution": "The crystal's structure or ground state is in some doubt; see the notes after the results.", "values": {"mean_charges_e": {"In": 0.15, "Sn": -0.01, "Bi": -0.12}, "mean_basin_volumes_Å3": {"In": 25.2, "Sn": 27.6, "Bi": 31.7}}, "structure": {"cell": {"a": 13.225, "b": 5.28, "c": 7.495, "beta": 105.62}, "sites": [["In", "4i", 0.2083, 0, 0.3261], ["Sn", "2a", 0, 0, 0], ["Sn", "4i", 0.1062, 0, 0.6535], ["Sn", "4i", 0.4296, 0, 0.6477], ["Bi", "4i", 0.3526, 0, 0.0512]], "relaxed_in": "r²SCAN+rVV10", "starting_structure": "a calculated one from the Alexandria database"}, "ground_state": {"method": "r²SCAN+rVV10", "program": "our DFT code", "energy_above_hull_meV_per_atom": 162, "magnetic_order": "none"}, "notes_on_the_results": {"notes": ["The remaining notes are on the crystal's structure and ground state.", "Started from a learned potential's guess instead, DFT relaxes the crystal into another form, with space group C2/m and 28.87 Å³ per atom, which is 31 meV per atom lower, and which the energy above the hull doesn't count."]}, "run_times": {"this_property": ["Our DFT code, r²SCAN+rVV10 single point with Bader charges (9 atoms, 392 k-points): 17 s on 16 vCPUs (AMD EPYC)."]}}